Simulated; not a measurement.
{"formula": "Sc2RuZn2", "space_group": "I4/mmm", "property": "surface energy and work function", "of": {"face": "(1 0 3)", "termination": "Zn, with Sc at 0.41 Å beneath it as cut"}, "method": {"name": "r²SCAN on a slab", "program": "dft"}, "notes": ["The cut breaks 13.1 Sc–Ru (2.74 Å), 13.1 Sc–Zn (2.97 Å), 9.8 Sc–Sc (3.04 to 3.23 Å) and 6.5 Zn–Zn (2.62 Å) bonds per nm², for the two new faces together.", "The slab is bare and stoichiometric. A learned potential (PET-OMat) chose its cut and starting positions, from which r²SCAN relaxed it."], "caution": "Some of these results are doubtful; see the notes after them.", "structure": {"cell": {"a": 3.229, "c": 16.26}, "sites": [["Sc", "4e", 0, 0, 0.4066], ["Ru", "2a", 0, 0, 0], ["Zn", "4e", 0, 0, 0.2103]], "relaxed_in": "r²SCAN", "starting_structure": "a calculated one, made by putting other elements into a structure from the Materials Project or the Crystallography Open Database and relaxing it with the learned potential PET-OMat", "slab": {"atoms": 30, "thickness_A": 16.6, "surface_cell": {"a": 3.23, "b": 9.6, "gamma": 99.7}}}, "values": {"surface_energy_J_per_m2": null, "work_function_eV": null}, "ground_state": {"method": "r²SCAN", "program": "dft", "energy_above_hull_meV_per_atom": 44, "magnetic_order": "none"}, "notes_on_the_results": {"notes": ["More than 3.5 Å below the face, neighbouring atoms move 0.5 Å against each other as the slab relaxes, so it may no longer be a piece of this crystal. So its figures are unreliable, and none is given as a value."], "on_the_method": {"known_error": "None applies, since it gives no value."}}, "run_times": {"this_property": ["The learned potential PET-OMat, first guess at the structure, which DFT may not use (5 atoms): 10 s on 4 vCPUs (AMD EPYC).", "The learned potential PET-OMat, screening and relaxations of candidate slabs, 3 runs (at most 112 atoms): from 64 s (1 face) to 2.2 min (14 faces) on 16 vCPUs (Intel Xeon), summing to 4.6 min.", "r²SCAN relaxation in a fixed cell, 4 runs (cell with vacuum): from 18 s (10 atoms, 144 k-points, 5 steps) to 2.9 min (60 atoms, 24 k-points, 6 steps) on 16 vCPUs, summing to 5.5 min.", "r²SCAN single point, 4 runs: from 55 s (10 atoms, 289 k-points, cell with vacuum) to 1.8 min (5 atoms, 2,499 k-points) on 4 vCPUs (Intel Xeon), summing to 5.4 min.", "r²SCAN single point, 4 runs: from 22 s (10 atoms, 1,296 k-points) to 1.9 min (60 atoms, 54 k-points, cell with vacuum) on 16 vCPUs (AMD EPYC), summing to 3.7 min.", "Together these used 4.0 vCPU-hours.", "These runs were for 4 cuts of its faces together."]}}